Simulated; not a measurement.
{"film": "amorphous In–Ga–Zn oxide (In:Ga:Zn = 1:4:1)", "defect": "an oxygen vacancy", "method": "Plane-wave PAW DFT in VASP 6.6.1, with the potentials In_d, Ga_d_GW, Zn, O and H, at 450 eV, in a periodic amorphous cell of about 72 metal atoms, made self-consistent at the one k-point (¼, ¼, ¼). Each run begins with a rough one in PBEsol, which in a charged cell gives a BRMIX warning, as it starts from neutral atoms. Every run is a single point at a structure that r²SCAN relaxed in our DFT code, in a cell that a learned potential had quenched. A defect's structure is a minimum from a search about one site. It needn't be the lowest there, nor its charge the stable one. The cell has one defect for about 100 O, and a uniform background cancels any charge. Its O are matched to the perfect film's by the least movement, which also names any vacant site, and a distance from the defect is from the nearest of that site and its H. r²SCAN and LAK are meta-GGAs, and HSE06 is a screened hybrid. A quadrupole coupling, as NMR sees it, is C_Q = eQV_zz/h, where V_zz is the largest principal value in size of the electric field gradient at the nucleus, with the atoms at rest and no spin. η is that tensor's asymmetry, from 0 to 1, and near 1 the sign of C_Q means little. Q is 2.85783 for ²H, −25.58 for ¹⁷O, 772 for ¹¹⁵In, 107 for ⁷¹Ga and 122 for ⁶⁷Zn, in mb (Pyykkö, Mol. Phys. 116, 1328, 2018), the last good to 8%. The cores are frozen, so their polarisation is left out. The atoms described are any H, any hydroxyl's O, the nearest metal to any H on metal and, where electrons are trapped, the nearby metal or pair of metals whose spheres gain most s electrons in r²SCAN. Beside an H, those must also match the metals that hold the electrons in our DFT code. If that leaves no O or no metal, the most changed one is added, which is that within 4 Å whose 1s level the defect moves most, up or down. In, Ga and Zn count as bonded to O within 2.65, 2.35 and 2.5 Å, and to H within 2.45, 2.2 and 2.25, and H to O within 1.3.", "film's_making": "The film is modelled by 8 cubic, periodic and stoichiometric cells of 174 atoms, with no surface and no hydrogen of their own. A learned potential cooled each from a melt, at 10 K/ps from 1,900 to 700 K, at no pressure. r²SCAN relaxed the cells to zero pressure, though a cube keeps a shear stress of about 1 GPa, and aged them: it put a vacancy (neutral, and +2) or a proton at each O, or a hydride beside each metal atom, relaxed, undid that and relaxed again, and kept any form that was over 0.04 eV lower with no O–O or metal–metal bond. A wider search can still find lower ones. A sputtered or ALD film isn't made so, and its structure may differ.", "known_errors": "Against PySCF's r²SCAN with all electrons in 11 small molecules, the gradients at In, Ga and Zn were on average 10 to 12% too small with the usual potentials, and 2 to 4% with semicore ones, which free the next s and p shells. With either they were about 4% too small at O, and 3% too large at H. In four cells of amorphous InGaZnO₄, semicore potentials raised In's by 10%, Ga's by 9% and Zn's by 4%. No value here is corrected for that. In five defects' cells with the usual potentials, a cutoff of 600 eV or four k-points moved an element's in r²SCAN by under 1% on average. No larger cell was tried, and no second code has repeated a film.", "lab_check": "Against seven measured couplings of Zn, Ga and O in crystalline oxides and hydroxides, r²SCAN's median miss was 20%, which misses our bar of 15%, LAK's 20% and HSE06's 18%. r²SCAN's were 20 to 26% too small at three Ga, 43% at the one Zn, and up to 17% too large at three O. With semicore potentials, which we tried afterwards, its median miss was 18%. We found none at In or H, or in a film.", "series": "Quadrupole couplings: oxygen vacancies in amorphous In–Ga–Zn oxide (In:Ga:Zn = 1:4:1)", "cell": {"name": "cell 1, site 95", "atoms_with_no_defect": "In12 Ga48 Zn12 O102", "side_Å": 12.91, "film's_density_g/cm³": 5.53}, "charge": "+2", "metals_about_the_vacant_site_in_the_perfect_film": "Ga3", "atoms_within_4_Å_of_the_defect_or_described_below,_by_their_numbers_in_this_cell,_xyz_in_Å": "the vacant site: 0.00 0.00 0.00; O 149: 0.85 1.27 1.05; Ga 44: -1.02 1.61 0.61; Ga 18: 1.39 -0.49 1.43; Ga 50: 0.98 -0.70 -1.84; O 152: 2.04 -0.83 -0.25; O 167: -0.16 -2.09 -1.61; O 89: -2.53 0.80 0.04; O 136: -0.16 0.40 -2.82; Ga 37: -0.65 -2.81 0.01; O 154: -1.94 -2.10 1.07; O 122: 0.34 -1.17 2.86; O 166: -1.14 1.56 2.47; O 102: 0.91 -3.08 0.97; Ga 27: 0.62 2.12 2.74; O 111: -0.92 3.41 0.21; O 150: 2.01 1.79 -2.54; Ga 15: -1.84 -0.21 -3.31; O 88: 2.84 -0.46 2.59; O 79: 2.56 -0.92 -2.82", "about_this_form": ["The film doesn't go back once this defect is undone, so its changes include a lasting rearrangement."], "nuclei": [{"nucleus": "¹⁷O of atom 152", "is": "the most changed O within 4 Å", "neighbours_(and_how_many_O_each_metal_has)": "Ga at 1.83 Å (4 O), Ga at 1.89 Å (4 O), Ga at 1.92 Å (4 O)", "from_the_defect_Å": 2.22, "in_the_perfect_film": "Ga at 1.79 Å (4 O), Ga at 1.84 Å (5 O), Ga at 2.08 Å (6 O)", "moved_from_there_Å": 0.37, "in_the_perfect_film_in_r²SCAN": {"C_Q_MHz": 4.33, "η": 0.76}, "C_Q_MHz": {"r²SCAN": 6.68, "LAK": 6.32, "HSE06": 6.84}, "η": {"r²SCAN": 0.23, "LAK": 0.26, "HSE06": 0.21}}, {"nucleus": "⁷¹Ga of atom 50", "is": "the most changed metal within 4 Å", "neighbours": "O at 1.82, 1.86, 1.86 and 1.92 Å; nearest metal Ga at 3.06 Å", "from_the_defect_Å": 2.2, "in_the_perfect_film": "O at 1.91, 1.93, 1.94, 1.98, 2.08 and 2.16 Å; nearest metal Ga at 2.89 Å", "moved_from_there_Å": 0.38, "in_the_perfect_film_in_r²SCAN": {"C_Q_MHz": -9.3, "η": 0.53}, "C_Q_MHz": {"r²SCAN": 28.8, "LAK": 28.7, "HSE06": 29.6}, "η": {"r²SCAN": 0.23, "LAK": 0.23, "HSE06": 0.23}}], "other_atoms_within_4_Å": {"columns": "the atom (and its neighbours), its distance from the defect in Å, C_Q in MHz in the perfect film in r²SCAN, the same here in r²SCAN, LAK and HSE06, and η here in r²SCAN", "rows": ["O 149 (Ga3) 1.85 6.45 5.59 5.35 5.64 0.40", "Ga 44 (4 O) 2.00 22.6 25.5 25.6 26.7 0.67", "Ga 18 (4 O, was 5 O) 2.05 24.0 20.0 20.0 20.5 0.93", "O 167 (Ga2Zn) 2.64 4.93 5.46 5.12 5.63 0.46", "O 89 (InGaZn) 2.66 4.00 -5.30 -5.10 -5.42 0.71", "O 136 (Ga3) 2.85 6.16 5.32 4.88 5.57 0.59", "Ga 37 (4 O) 2.88 -20.3 12.9 12.9 13.5 1.00", "O 154 (InGaZn) 3.06 5.19 4.58 4.25 4.73 0.44", "O 122 (InGa2) 3.11 4.22 4.27 4.10 4.39 0.46", "O 166 (Ga3) 3.13 5.24 3.51 3.26 3.67 0.23", "O 102 (Ga3) 3.35 4.60 3.95 3.75 4.08 0.40", "Ga 27 (4 O) 3.52 8.3 15.1 15.2 15.8 0.84", "O 111 (InGaZn2) 3.54 -3.11 -2.11 -1.97 -2.21 0.86", "O 150 (Ga3) 3.70 -4.54 3.41 3.15 3.54 0.25", "Ga 15 (4 O) 3.79 -15.6 14.2 14.2 14.7 1.00", "O 88 (InGa3) 3.87 2.24 -2.08 1.99 -2.17 0.97", "O 79 (InGa2) 3.92 5.10 4.88 4.53 5.11 0.49"]}, "run_times": ["r²SCAN ground state, with core levels and field gradients, in VASP, 2 runs (173 to 174 atoms): 453 to 772 s each on 16 vCPUs (AMD EPYC, Intel Xeon).", "LAK ground state, with core levels and field gradients, in VASP (173 atoms): 1,231 s on 16 vCPUs (AMD EPYC).", "HSE06 ground state, with core levels and field gradients, in VASP (173 atoms): 3,571 s on 16 vCPUs (AMD EPYC)."]}